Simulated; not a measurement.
{"property": "how strain changes a hop's barrier", "host": "bixbyite Sc2O3", "formula": "Sc2O3", "defect": "an interstitial Pd", "symbol": "Pd_i", "method": "Plane-wave PAW DFT, in a supercell of 160 sites with one k-point away from Γ, Gaussian smearing of 0.01 eV and no symmetry, at 0 K and without vibrations, dispersion or spin–orbit coupling. The starts are the lowest form and the highest saddle of the lowest path for long-range travel that a search with elastic bands had found in r²SCAN, without strain and with an older build. r²SCAN relaxed the atoms to 0.005 eV/Å without strain, and to 0.01 at each strain of the series. The saddle, to twice those forces, came from a minimum-mode search that tested its curvature and order once but not its ends, and was mostly followed by relaxations across that mode and our own Newton steps along it. HSE06 and PBEsol each moved the atoms again, without strain. Each method has its own lattice and elastic constants, and its cutoff's middle is 570 eV in r²SCAN, 510 eV in HSE06 and 510 eV in PBEsol. Each relaxed cell was searched for lower electronic states. A strained one starts from the unstrained structure and magnetic order, so another form may come lower under strain. Dipoles come from the stress less the perfect supercell's, averaged over the defect's own symmetry.", "known_error": "This kind missed its check against measurements. The main methods missed five measured migration volumes, all small, by 93% of their mean size on average. Only one was in a host with a gap, germanium, where r²SCAN has the right sign but over twice the size. No saddle's anisotropy was checked. A migration volume can depend on the supercell's size, mostly in oxides and Ge. In r²SCAN a larger supercell changed 13 of 77 migration volumes by over 10% and 0.5 Å³, with a median of 19% among those. Ten of them were among the 32 in oxides, and two among the five in Ge.", "definitions": "Strain and stress are positive in tension. The conventional cell's a lies along x and its b in the plane of x and y, and tensors are listed as xx, yy, zz, yz, xz and xy. The elastic dipole is minus the formation energy's slope in the strain, with the atoms' chemical potentials fixed. The relaxation volume is that energy's slope in the pressure, where 1 Å³ is 6.24 meV/GPa. It's the crystal's change of volume at a fixed number of sites. An atom's listed neighbours are only its nearest, and may leave out bonds that are over about a tenth longer. The barrier is the saddle's energy over the lowest form's, which needn't lie beside it, and leaves out the defect's formation. The migration dipole is the saddle's less the mean over the lowest form's orientations, and a positive migration volume means that pressure raises the barrier. Under biaxial strain the crystal is a film on the named plane with a free face, and under uniaxial stress a bar along the named direction with free sides, both by linear elasticity. Slopes are for the printed orientation under each equivalent plane or direction. The series takes at each sign the one that lowers the energy most, as if the defect could turn, and does so for the form and the saddle separately, so it gives the easiest copy of this hop, which needn't be enough for long-range travel. The barrier's slopes hold only while a strain splits the lowest form's orientations by less than kT.", "notes": ["Another form lay within 0.15 eV of the lowest, and could fall below it under strain.", "This charge needn't be the stable one at a given Fermi level."], "host_crystal": {"space_group": "Ia-3", "a_b_c_Å": {"r²SCAN": [9.834, 9.834, 9.834], "HSE06": [9.825, 9.825, 9.825], "PBEsol": [9.788, 9.788, 9.788]}, "volume_per_atom_Å3": {"r²SCAN": 11.89, "HSE06": 11.85, "PBEsol": 11.72}, "bulk_modulus_GPa": {"r²SCAN": 182, "HSE06": 182, "PBEsol": 179}, "elastic_constants_in_r²SCAN_GPa": {"C11": 288, "C12": 129, "C44": 93}, "band_gap_eV": {"r²SCAN": 4.44, "HSE06": 5.71, "PBEsol": 3.86}, "gap_under_pressure_meV_per_GPa": {"r²SCAN": 8.3, "HSE06": 8.1, "PBEsol": 6.1}}, "lowest_form": {"charge": 0, "net_spin_μB": 0, "structure_in_r²SCAN": {"point_group_within_0.1_Å": "3", "in_words": "One Pd lies between the sites, with 3 O at 2.16 Å, 3 Sc at 2.42 Å and 3 Sc at 3.06 Å.", "nearest_atoms_Å": ["Pd 0.00 0.00 0.00", "O 1.75 -1.12 0.59", "O -1.12 -0.60 -1.75", "O -0.60 1.75 1.12", "Sc 0.63 -2.11 -1.00", "Sc -2.11 1.00 -0.63", "Sc 1.00 0.63 2.11", "Sc 0.16 0.54 -3.01", "Sc 0.54 3.01 -0.16", "Sc 3.01 0.16 -0.54"]}, "Bader_charges_and_volumes_in_r²SCAN": "Pd +0.07 e and 15.4 Å³; the perfect host's O -1.40 e and 14.1 Å³; the perfect host's Sc +2.10 e and 8.6 Å³", "elastic_dipole_eV": {"r²SCAN": [16.4, 16.4, 16.4, 4.8, 4.8, -4.8], "HSE06": [16.6, 16.6, 16.6, 4.9, 4.9, -4.9], "PBEsol": [15.6, 15.6, 15.6, 4.6, 4.6, -4.6]}, "relaxation_volume_Å3": {"r²SCAN": 14.4, "HSE06": 14.6, "PBEsol": 13.9}}, "saddle": {"charge": 0, "net_spin_μB": 0, "structure_in_r²SCAN": {"point_group_within_0.1_Å": "1", "in_words": "One Pd lies between the sites, with 2 O at 1.97 to 1.98 Å, 1 O at 2.21 Å, 3 Sc at 2.44 to 2.54 Å and 1 Sc at 2.77 Å. The host's other largest moves are O by 0.40 Å and O by 0.35 Å.", "nearest_atoms_Å": ["Pd 0.00 0.00 0.00", "O 1.04 1.52 0.69", "O -1.63 -0.87 0.73", "O 0.89 -1.21 -1.63", "Sc -0.31 0.28 2.40", "Sc 2.39 0.40 -0.67", "Sc -0.72 -2.35 -0.63", "Sc -0.28 0.26 -2.74"]}, "Bader_charges_and_volumes_in_r²SCAN": "Pd +0.01 e and 16.6 Å³", "elastic_dipole_eV": {"r²SCAN": [22.6, 20.8, 19.5, 1.5, -1.1, 8.0], "HSE06": [23.0, 20.7, 19.7, 1.4, -1.3, 8.2], "PBEsol": [21.4, 19.9, 18.9, 1.3, -0.9, 7.7]}, "relaxation_volume_Å3": {"r²SCAN": 18.4, "HSE06": 18.6, "PBEsol": 17.9}}, "hop": {"largest_moves_between_its_ends": "Pd by (-0.9, 0.5, 0.3) Å", "barrier_eV": {"r²SCAN": 0.81, "HSE06": 0.8, "PBEsol": 0.67}, "migration_dipole_eV": {"r²SCAN": [6.2, 4.4, 3.2, 1.5, -1.1, 8.0], "HSE06": [6.4, 4.1, 3.1, 1.4, -1.3, 8.2], "PBEsol": [5.9, 4.3, 3.3, 1.3, -0.9, 7.7]}, "migration_volume_Å3": {"r²SCAN": 4.1, "HSE06": 4.0, "PBEsol": 4.0}, "slopes_of_the_barrier": {"meV_per_%_of_biaxial_strain": {"(0 0 1)": {"r²SCAN": -78, "HSE06": -78, "PBEsol": -71}, "(0 1 0)": {"r²SCAN": -55, "HSE06": -58, "PBEsol": -52}, "(1 0 0)": {"r²SCAN": -20, "HSE06": -16, "PBEsol": -22}}, "meV_per_%_of_strain_under_uniaxial_stress": {"[1 1 0]": {"r²SCAN": -129, "HSE06": -132, "PBEsol": -122}, "[1 -1 0]": {"r²SCAN": 70, "HSE06": 73, "PBEsol": 68}, "[1 0 -1]": {"r²SCAN": -34, "HSE06": -38, "PBEsol": -31}, "[1 0 1]": {"r²SCAN": -8, "HSE06": -6, "PBEsol": -8}, "[0 1 -1]": {"r²SCAN": 11, "HSE06": 11, "PBEsol": 8}, "[0 1 1]": {"r²SCAN": -26, "HSE06": -23, "PBEsol": -24}}}, "classical_rates_with_an_assumed_prefactor_of_1e13_per_s": {"at_400_°C": {"log10_of_hops_per_s": {"r²SCAN": 6.9, "HSE06": 7.0, "PBEsol": 8.0}, "factor_at_1_GPa_of_pressure": {"r²SCAN": 0.65, "HSE06": 0.65, "PBEsol": 0.65}, "range_of_the_methods_in_decades": 1.0}}}, "agreement_of_the_methods": "Each of the defect's volumes and slopes has 3 methods. Of the 12 that aren't close to zero, they agree on every sign, and their range is a median 10% of the largest size.", "series_in_r²SCAN": {"hydrostatic_pressure": {"volume_change_%": [-1.5, 0.0, 1.5], "pressure_GPa": [2.83, 0.0, -2.64], "lowest_form": {"change_in_formation_energy_meV": [250, 0, -241], "mean_distance_from_Pd_to_its_3_nearest_O_Å": [2.15, 2.161, 2.173]}, "saddle": {"change_in_formation_energy_meV": [320, 0, -310], "mean_distance_from_Pd_to_its_2_nearest_O_Å": [1.966, 1.976, 1.987]}, "barrier_eV": [0.88, 0.81, 0.742]}, "biaxial_strain_on_(0 0 1)_unless_another_is_named": {"strain_%": [-2.0, -1.0, 0.0, 1.0, 2.0], "stress_GPa": [-6.42, -3.11, 0.0, 2.92, 5.64], "volume_change_per_unit_strain": 1.1, "lowest_form": {"change_in_formation_energy_meV": [378, 185, 0, -175, -342], "mean_distance_from_Pd_to_its_3_nearest_O_Å": [2.146, 2.153, 2.161, 2.171, 2.181]}, "saddle": {"plane": ["(1 0 0)", "(1 0 0)", null, "(0 0 1)", "(0 0 1)"], "change_in_formation_energy_meV": [407, 201, 0, -253, -496], "mean_distance_from_Pd_to_its_2_nearest_O_Å": [1.974, 1.976, 1.976, 1.992, 2.007]}, "barrier_eV": [0.839, 0.827, 0.81, 0.733, 0.656]}, "uniaxial_stress_along_[1 1 0]_unless_another_is_named": {"strain_%": [-1.0, 0.0, 1.0], "stress_GPa": [-2.34, 0.0, 2.25], "volume_change_per_unit_strain": 0.42, "lowest_form": {"direction": ["[1 1 0]", null, "[1 -1 0]"], "change_in_formation_energy_meV": [7, 0, -125], "mean_distance_from_Pd_to_its_3_nearest_O_Å": [2.162, 2.161, 2.169]}, "saddle": {"direction": ["[1 -1 0]", null, "[1 1 0]"], "change_in_formation_energy_meV": [-4, 0, -195], "mean_distance_from_Pd_to_its_2_nearest_O_Å": [1.976, 1.976, 1.986]}, "barrier_eV": [0.799, 0.81, 0.74]}}, "run_times": ["r²SCAN relaxation and search for lower states of the perfect supercell, in the DFT code (160 atoms): 311 s on 8 vCPUs (AMD EPYC).", "r²SCAN relaxation and search for lower states, in the DFT code (161 atoms): 549 s on 8 vCPUs (AMD EPYC 9755).", "r²SCAN relaxations and searches for lower states under strain of the perfect supercell, in the DFT code, 5 runs (160 atoms): 551 to 1,121 s each on 8 vCPUs (AMD EPYC).", "r²SCAN relaxations and searches for lower states under strain, in the DFT code (161 atoms): 3,181 s on 8 vCPUs (AMD EPYC 9755).", "r²SCAN saddle search and search for lower states, in the DFT code (161 atoms): 1,528 s on 8 vCPUs (AMD EPYC 9755).", "r²SCAN saddle searches and searches for lower states under strain, in the DFT code (161 atoms): 4,078 s on 8 vCPUs (AMD EPYC 9755).", "HSE06 relaxation and search for lower states of the perfect supercell, in the DFT code (160 atoms): 33 s on one H200.", "HSE06 relaxation and search for lower states, in the DFT code (161 atoms): 36 s on one H100.", "HSE06 saddle search and search for lower states, in the DFT code (161 atoms): 38 s on one H100.", "PBEsol relaxation and search for lower states of the perfect supercell, in the DFT code (160 atoms): 114 s on 8 vCPUs (AMD EPYC).", "PBEsol relaxation and search for lower states, in the DFT code (161 atoms): 226 s on 8 vCPUs (AMD EPYC 9755).", "PBEsol saddle search and search for lower states, in the DFT code (161 atoms): 195 s on 8 vCPUs (AMD EPYC 9755)."]}